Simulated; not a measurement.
{"formula": "WMo3Fe8", "space_group": "R3m", "property": "Bader charges", "method": {"name": "r²SCAN, with Bader's analysis of the density", "program": "our DFT code", "known_error": "In our tests on over 100 crystals, our DFT code's and VASP's mean charges of an element differed by 0.01 e in the median, and by about 0.3 e at most, in perchlorates, where our DFT code's match a calculation with all the electrons."}, "notes": ["A Bader charge is not an oxidation state: in a salt it's usually smaller, and in an alloy it also counts how the atoms share the space.", "Our own script averages the atoms' charges, and gives any maximum of the density on a bond between two like atoms of a non-metal or metalloid to those atoms.", "Electrons between the atoms, as in an electride, count as an atom's unless the density has a maximum there.", "The values leave out spin–orbit coupling.", "The remaining notes are on the crystal's structure and ground state.", "r²SCAN puts the magnetic metals Cr, Fe and Co too low in energy beside many of their compounds, so one that has been made can seem unstable, most of all where that element is among its competing phases.", "r²SCAN can give a metal moments that are too large, or that the real one lacks, and can choose the wrong order."], "structure": {"cell": {"a": 4.788, "c": 23.46}, "sites": [["W", "3a", 0, 0, 0], ["Mo", "3a", 0, 0, 0.1248], ["Mo", "3a", 0, 0, 0.5], ["Mo", "3a", 0, 0, 0.6252], ["Fe", "3a", 0, 0, 0.3126], ["Fe", "3a", 0, 0, 0.8125], ["Fe", "9b", 0.1665, 0.8335, 0.896], ["Fe", "9b", 0.1667, 0.8333, 0.3957]], "relaxed_in": "r²SCAN", "starting_structure": "a calculated one from the Alexandria database"}, "values": {"mean_charges_e": {"W": 0.18, "Mo": 0.34, "Fe": -0.15}, "mean_basin_volumes_Å3": {"W": 16.8, "Mo": 15.5, "Fe": 11.5}}, "ground_state": {"method": "r²SCAN", "program": "our DFT code", "energy_above_hull_meV_per_atom": 148, "magnetic_order": "ferromagnetic"}, "notes_on_the_results": {"notes": ["The remaining notes are on the crystal's structure and ground state.", "Another structure of this formula, one from Alexandria in space group P3m1, lies 8 meV per atom below the crystal."]}, "run_times": {"this_property": ["Our DFT code, r²SCAN single point with Bader charges (12 atoms, 784 k-points, spin-polarised): 2.4 min on 16 vCPUs (Intel Xeon)."]}}